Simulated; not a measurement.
{"formula": "Zr10Bi7", "space_group": "P-31m", "property": "electric field gradients and quadrupole couplings", "method": {"name": "r²SCAN", "program": "dft", "known_error": "In our tests on 74 crystals, 83 quadrupole couplings of various elements lay typically 10% from the measured ones, and within 25% four times in five, though small ones can be far off."}, "notes": ["The gradients are for atoms at rest. Vzz is the tensor's principal value of largest size. A coupling is the size of eQVzz/h, for the isotope's tabulated quadrupole moment Q (Stone, IAEA, INDC(NDS)-0833, 2021, and for Bi arXiv:2503.19488). A site's number counts its element's sites in the structure's order. The gradients are calculated with harder PAW data than usual, which can change the gradients at elements other than Bi by about a tenth.", "Spin–orbit coupling is left out, which can move the gradients at and beside Bi. In our tests it moved some heavy elements' by next to nothing, and Bi's in Bi₂Se₃ by over half."], "caution": "Some of these results are doubtful; see the notes after them.", "structure": {"cell": {"a": 8.816, "c": 6.011}, "sites": [["Zr", "2c", "1/3", "2/3", 0], ["Zr", "2d", "1/3", "2/3", 0.5], ["Zr", "6k", 0.2665, 0, 0.2836], ["Bi", "1a", 0, 0, 0], ["Bi", "6k", 0.3869, 0, 0.7585]], "relaxed_in": "r²SCAN", "starting_structure": "a guess, made by putting other elements into another crystal's structure, and relaxing or resizing it with learned potentials"}, "values": {"sites": {"Zr1": {"Vzz_1e21_V_per_m2": -4.27, "asymmetry": 0.0, "isotope": "91Zr", "quadrupole_coupling_size_MHz": 18.2, "highest_NQR_line_MHz": 5.45}, "Zr2": {"Vzz_1e21_V_per_m2": -1.57, "asymmetry": 0.0, "isotope": "91Zr", "quadrupole_coupling_size_MHz": 6.7, "highest_NQR_line_MHz": 2.01}, "Zr3": {"Vzz_1e21_V_per_m2": 1.93, "asymmetry": 0.13, "isotope": "91Zr", "quadrupole_coupling_size_MHz": 8.19, "highest_NQR_line_MHz": 2.45}, "Bi1": {"Vzz_1e21_V_per_m2": -8.22, "asymmetry": 0.0, "Vzz_axis": "along c", "isotope": "209Bi", "quadrupole_coupling_size_MHz": 83.8, "highest_NQR_line_MHz": 14.0}, "Bi2": {"Vzz_1e21_V_per_m2": 12.6, "asymmetry": 0.52, "Vzz_axis": "towards a neighbouring Zr", "isotope": "209Bi", "quadrupole_coupling_size_MHz": 129, "highest_NQR_line_MHz": 21.0}}}, "ground_state": {"method": "r²SCAN", "program": "dft", "energy_above_hull_meV_per_atom": 0, "magnetic_order": "none"}, "notes_on_the_results": {"notes": ["By Löwdin's projections, Bi1's p orbital along the axis of Vzz holds 1.27 electrons, and the two across it 1.21 each on average; Bi2's p orbital along the axis of Vzz holds 1.19 electrons, and the two across it 1.22 each on average. These counts move charge from anions to cations, so they compare only between sites with like neighbours, and to about 0.03 electron. In our tests an imbalance of under 0.2 electron followed the gradient poorly.", "At Zr1, Zr2 and Zr3, a coarser mesh of k-points may change the gradient by up to a quarter, or by 0.04 × 10²¹ V/m² where it is small."]}, "run_times": {"this_property": ["r²SCAN single point with electric field gradients, 2 runs (17 atoms, 800 eV cutoff): 34 s (288 k-points) and 64 s (588 k-points) on 16 vCPUs (AMD EPYC).", "r²SCAN single point (17 atoms, 288 k-points): 23 s on 16 vCPUs (AMD EPYC).", "Together these used 32 vCPU-minutes."]}}